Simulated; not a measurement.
{"material": "amorphous SiO₂/largely crystalline HfO₂ with an oxide layer of 75% Ca and 25% Na", "family": "dipole layers between amorphous silica and largely crystalline hafnia", "design": {"dopant": "Ca", "codopant": "Na", "share": 25}, "added_cations_1e14_per_cm2": {"Ca": 5.44, "Na": 1.81}, "method": "Learned potentials made this structure. NEP89 quenched the two films, and PET-MAD relaxed them, and then, with every mass set to 25 u, melted the middle of the stack at 5000 K, held it at 3200 K for 4.5 ps, cooled it to 1400 K in 9 ps and then to 100 K, and relaxed it. r²SCAN at 500 eV (PAW, Γ point, dipole correction) then relaxed it for up to 12 steps, towards 0.12 eV/Å. Atoms tagged 0 stayed where the potentials put them, and those tagged 2 moved as one body. The undoped stacks' and crystalline oxides' values were calculated beforehand in the DFT code, with the same PAW files. A threshold shift is the vacuum step of a blank, which is the same stack with a layer of HfO₂, less this stack's.", "check_against_measurements": "This method missed its check: for six elements, differences between mean shifts were 0.32 V off, where 0.25 was allowed and predicting no change gives 0.44. That supports a large change's direction, and not its size. The other quantities are unchecked. No measured shift was compared for Ca. No measured shift was compared for Na.", "limits": "There is no silicon channel, gate metal or fixed charge, and the layer was put at the interface by hand. The potentials have no explicit long-range electrostatics. PET-MAD's energies favour large dipoles more than r²SCAN's do, so it probably exaggerates differences between layers. The slab's free faces can set its gap. The melt's height is fixed by an assumed volume for each oxide, which the added thickness mostly repeats.", "note": "This is one small glass. Its step scatters from glass to glass by 0.6 to 1.2 V, depending on the layer, so only the mean of many is a prediction. A state's shares are as the DFT code divides it among the atoms, and another division would give other shares.", "zero_of_the_shifts": "The blank only adds HfO₂ to HfO₂, which should shift nothing, yet its vacuum step lies 0.26 ± 0.05 V from that of the stack with no layer, for an unknown cause. So the zero of these shifts is unsure by about that much, and those from the blank were mostly more negative than the measured ones.", "threshold_shift_of_all_cells_V": {"mean": -1.138, "standard_error": 0.086, "cells": 128, "mean_from_the_stack_with_no_layer": -0.874}, "r2SCAN": {"vacuum_step_hafnia_less_silica_eV": -0.873, "slab_gap_eV": 3.491, "highest_filled_state_shares": {"Si": 0.04, "O": 0.94, "Hf": 0.0, "Ca": 0.02, "Na": 0.0}, "lowest_empty_state_shares": {"Si": 0.03, "O": 0.5, "Hf": 0.41, "Ca": 0.04, "Na": 0.01}, "threshold_shift_V": -1.04, "largest_force_left_eV_per_angstrom": 0.069, "dopants": {"Ca": {"effective_coordination_number": 5.13, "oxygen_bond_angstrom": 2.35, "share_of_its_oxygens_on_Si": 0.59, "share_of_its_oxygens_on_Hf": 0.59}, "Na": {"effective_coordination_number": 4.77, "oxygen_bond_angstrom": 2.359, "share_of_its_oxygens_on_Si": 0.73, "share_of_its_oxygens_on_Hf": 0.36}}, "Si_O_Si_bridges": 42, "oxygens_on_one_Si": 12, "O_O_bonds": 0}, "structure_from_the_learned_potentials": {"cell_angstrom": [10.5, 10.5, 28.0], "elements": "Si Si O O O O Si Si O Si Si Si O O Si O O O O O Si Si Si O Si Si O O Si Si O Si O O O O O Si Si O O O O O O O O O O O Si O Si O O O Si O O O Si O O O O O O O O Si Si O O O O O O O O Hf Hf O Hf Hf O O Hf O O Hf Hf O O O Hf O O O O O O O Hf O O Hf Hf Hf Hf O O Hf Hf O O O Hf Hf O O O O O O Hf O O Hf Hf O O O O Hf O O Hf O O O Hf O Hf O Ca Ca Na Na O O O Ca Ca O O Ca Ca O O", "tags": "010100010111011111010101011000001110111100011011101101011010000110011010122222112222222112211212121211111112222112212221112122121212211111221111111111111111111", "positions_angstrom": [[0.085, 1.847, 6.148], [1.076, 8.116, 9.218], [5.733, 1.923, 8.81], [1.465, 2.421, 10.867], [9.48, 2.924, 5.517], [9.494, 8.159, 6.088], [8.336, 3.964, 6.144], [1.027, 8.89, 13.299], [6.788, 7.422, 5.858], [3.123, 2.235, 10.978], [6.838, 1.42, 9.823], [1.134, 3.943, 15.376], [6.843, 3.628, 5.569], [3.412, 5.675, 12.515], [4.788, 6.066, 13.37], [3.561, 2.611, 12.476], [6.044, 5.856, 12.265], [7.873, 10.155, 12.562], [8.656, 5.58, 6.039], [8.05, 7.509, 12.861], [0.212, 9.227, 6.439], [0.299, 3.472, 11.192], [4.4, 2.756, 8.415], [9.752, 2.841, 12.268], [8.275, 7.118, 6.52], [8.772, 7.212, 9.618], [1.496, 8.986, 10.459], [4.267, 8.167, 5.076], [3.259, 9.254, 5.827], [3.869, 7.798, 8.195], [1.657, 8.867, 5.715], [5.261, 3.991, 5.83], [8.316, 4.858, 13.132], [8.181, 6.044, 10.642], [1.42, 7.274, 13.045], [4.216, 2.88, 5.205], [2.348, 9.765, 13.162], [6.63, 0.524, 12.01], [7.655, 6.038, 12.182], [3.706, 3.261, 9.785], [1.594, 2.156, 5.599], [10.28, 0.24, 5.952], [2.362, 7.375, 8.623], [4.65, 8.034, 9.549], [10.18, 9.163, 12.483], [8.092, 7.309, 8.14], [6.382, 10.469, 10.48], [3.46, 0.766, 10.522], [8.345, 1.56, 9.231], [3.715, 9.208, 7.397], [8.988, 3.392, 13.583], [8.533, 8.58, 10.487], [5.203, 6.975, 5.756], [5.122, 4.97, 14.486], [8.313, 3.641, 7.724], [4.644, 7.536, 13.977], [8.685, 8.843, 12.072], [0.012, 2.103, 7.749], [10.367, 7.016, 9.437], [4.516, 6.73, 7.195], [3.172, 1.799, 5.876], [5.078, 5.465, 5.13], [3.427, 1.845, 7.487], [0.913, 4.86, 11.833], [9.963, 3.638, 9.804], [3.462, 0.288, 5.319], [4.916, 3.97, 7.442], [2.875, 0.718, 17.108], [6.87, 2.082, 11.384], [9.313, 2.744, 8.618], [1.836, 5.71, 12.859], [0.502, 9.185, 8.057], [0.063, 0.623, 16.982], [4.401, 4.31, 21.111], [1.924, 2.555, 22.868], [4.733, 6.06, 22.922], [9.983, 2.552, 22.923], [1.925, 6.057, 22.869], [5.655, 0.648, 13.264], [9.749, 6.054, 17.601], [3.29, 9.556, 21.395], [7.173, 9.558, 22.867], [5.878, 7.806, 22.497], [0.627, 4.302, 22.498], [4.401, 0.808, 21.112], [1.873, 7.807, 20.91], [0.626, 7.803, 22.497], [0.59, 5.981, 19.064], [8.63, 7.728, 17.209], [0.629, 0.803, 22.498], [8.541, 9.556, 21.395], [5.403, 9.888, 15.87], [5.822, 9.345, 18.816], [9.653, 0.804, 21.11], [4.005, 2.61, 17.122], [7.124, 7.803, 20.91], [5.89, 6.067, 19.291], [1.924, 9.555, 22.868], [0.698, 7.398, 16.919], [7.175, 6.058, 22.87], [3.099, 2.654, 19.131], [0.518, 9.337, 18.574], [7.146, 4.412, 18.839], [3.131, 4.535, 17.24], [2.972, 9.584, 19.237], [1.781, 7.771, 18.751], [1.744, 4.213, 18.785], [3.29, 6.059, 21.396], [5.876, 0.806, 22.498], [4.732, 9.556, 22.922], [7.171, 2.555, 22.867], [4.318, 9.802, 17.617], [9.965, 9.28, 16.542], [9.984, 6.054, 22.92], [1.873, 4.306, 20.912], [5.163, 1.187, 18.161], [8.54, 2.553, 21.396], [8.541, 6.054, 21.395], [4.73, 2.559, 22.924], [8.25, 9.59, 19.214], [7.568, 1.345, 16.983], [0.632, 8.945, 14.896], [9.651, 4.302, 21.112], [7.988, 2.557, 19.255], [3.291, 2.558, 21.395], [7.123, 0.805, 20.911], [5.12, 2.145, 15.464], [5.876, 4.307, 22.499], [6.79, 0.752, 15.28], [7.121, 4.307, 20.912], [8.42, 6.084, 19.254], [1.873, 0.808, 20.911], [9.652, 7.805, 21.108], [7.131, 7.781, 18.725], [5.55, 4.038, 17.677], [3.117, 6.076, 19.295], [7.014, 0.692, 18.824], [8.355, 4.582, 17.198], [4.402, 7.808, 21.109], [9.983, 9.553, 22.922], [1.429, 0.707, 18.598], [0.573, 4.5, 16.83], [4.549, 5.962, 17.834], [3.386, 7.82, 17.329], [5.572, 3.178, 13.161], [2.42, 7.424, 15.333], [6.705, 4.093, 15.73], [1.517, 0.493, 9.305], [1.64, 5.204, 14.431], [0.556, 2.564, 18.788], [8.235, 9.769, 15.429], [3.27, 1.084, 14.191], [9.481, 2.554, 17.161], [6.016, 7.143, 17.048], [2.204, 2.763, 15.507], [3.64, 9.157, 11.137], [6.632, 8.05, 15.139], [7.775, 2.509, 14.203], [10.149, 3.492, 14.741]]}, "structure_after_r2SCAN": {"cell_angstrom": [10.5, 10.5, 28.0], "elements": "Si Si O O O O Si Si O Si Si Si O O Si O O O O O Si Si Si O Si Si O O Si Si O Si O O O O O Si Si O O O O O O O O O O O Si O Si O O O Si O O O Si O O O O O O O O Si Si O O O O O O O O Hf Hf O Hf Hf O O Hf O O Hf Hf O O O Hf O O O O O O O Hf O O Hf Hf Hf Hf O O Hf Hf O O O Hf Hf O O O O O O Hf O O Hf Hf O O O O Hf O O Hf O O O Hf O Hf O Ca Ca Na Na O O O Ca Ca O O Ca Ca O O", "tags": "010100010111011111010101011000001110111100011011101101011010000110011010122222112222222112211212121211111112222112212221112122121212211111221111111111111111111", "positions_angstrom": [[0.085, 1.847, 6.148], [1.098, 8.145, 9.222], [5.733, 1.923, 8.81], [1.476, 2.423, 10.781], [9.48, 2.924, 5.517], [9.494, 8.159, 6.088], [8.336, 3.964, 6.144], [1.053, 8.961, 13.119], [6.788, 7.422, 5.858], [3.129, 2.258, 10.936], [6.856, 1.422, 9.786], [1.204, 4.041, 15.224], [6.843, 3.628, 5.569], [3.448, 5.762, 12.358], [4.822, 6.162, 13.208], [3.532, 2.657, 12.433], [6.096, 5.905, 12.14], [7.816, 10.145, 12.545], [8.656, 5.58, 6.039], [8.114, 7.535, 12.797], [0.212, 9.227, 6.439], [0.337, 3.498, 11.108], [4.4, 2.756, 8.415], [9.79, 2.866, 12.177], [8.275, 7.118, 6.52], [8.797, 7.237, 9.594], [1.546, 9.03, 10.444], [4.267, 8.167, 5.076], [3.259, 9.254, 5.827], [3.869, 7.798, 8.195], [1.657, 8.867, 5.715], [5.261, 3.991, 5.83], [8.367, 4.909, 13.07], [8.24, 6.045, 10.588], [1.407, 7.338, 12.857], [4.216, 2.88, 5.205], [2.404, 9.802, 13.061], [6.619, 0.554, 11.954], [7.704, 6.07, 12.112], [3.718, 3.304, 9.769], [1.594, 2.156, 5.599], [10.28, 0.24, 5.952], [2.362, 7.375, 8.623], [4.664, 8.03, 9.538], [10.182, 9.291, 12.357], [8.092, 7.309, 8.14], [6.4, 10.472, 10.434], [3.506, 0.803, 10.47], [8.368, 1.544, 9.213], [3.715, 9.208, 7.397], [9.041, 3.442, 13.48], [8.511, 8.61, 10.433], [5.203, 6.975, 5.756], [5.143, 5.103, 14.364], [8.313, 3.641, 7.724], [4.691, 7.664, 13.742], [8.692, 8.893, 12.008], [0.012, 2.103, 7.749], [10.393, 7.053, 9.456], [4.516, 6.73, 7.195], [3.172, 1.799, 5.876], [5.078, 5.465, 5.13], [3.427, 1.845, 7.487], [0.955, 4.891, 11.714], [9.972, 3.685, 9.75], [3.462, 0.288, 5.319], [4.916, 3.97, 7.442], [2.98, 0.824, 16.889], [6.887, 2.102, 11.33], [9.313, 2.744, 8.618], [1.871, 5.785, 12.705], [0.502, 9.185, 8.057], [0.165, 0.734, 16.79], [4.502, 4.444, 20.905], [2.026, 2.689, 22.662], [4.835, 6.194, 22.716], [10.084, 2.686, 22.717], [2.026, 6.191, 22.663], [5.62, 0.71, 13.172], [9.845, 6.17, 17.422], [3.392, 9.69, 21.19], [7.275, 9.692, 22.661], [5.98, 7.94, 22.291], [0.728, 4.436, 22.292], [4.502, 0.942, 20.906], [1.974, 7.941, 20.704], [0.727, 7.937, 22.291], [0.688, 6.104, 18.886], [8.73, 7.833, 17.028], [0.73, 0.937, 22.292], [8.643, 9.69, 21.189], [5.471, 9.99, 15.685], [5.923, 9.467, 18.632], [9.754, 0.938, 20.904], [4.104, 2.74, 16.948], [7.225, 7.937, 20.704], [5.99, 6.199, 19.083], [2.026, 9.689, 22.662], [0.798, 7.506, 16.739], [7.276, 6.192, 22.664], [3.211, 2.786, 18.937], [0.615, 9.452, 18.388], [7.243, 4.534, 18.636], [3.22, 4.668, 17.049], [3.063, 9.714, 19.036], [1.881, 7.889, 18.551], [1.844, 4.34, 18.592], [3.391, 6.193, 21.19], [5.977, 0.94, 22.292], [4.834, 9.69, 22.716], [7.272, 2.689, 22.661], [4.417, 9.916, 17.436], [10.046, 9.385, 16.38], [10.085, 6.188, 22.714], [1.975, 4.44, 20.706], [5.251, 1.302, 17.98], [8.641, 2.687, 21.19], [8.642, 6.188, 21.189], [4.832, 2.693, 22.718], [8.355, 9.724, 18.989], [7.651, 1.478, 16.809], [0.654, 9.012, 14.716], [9.752, 4.436, 20.906], [8.094, 2.689, 19.056], [3.392, 2.692, 21.189], [7.224, 0.939, 20.705], [5.208, 2.273, 15.298], [5.977, 4.441, 22.293], [6.875, 0.851, 15.135], [7.222, 4.441, 20.706], [8.518, 6.206, 19.056], [1.975, 0.942, 20.705], [9.753, 7.939, 20.902], [7.227, 7.908, 18.52], [5.644, 4.16, 17.49], [3.222, 6.211, 19.09], [7.099, 0.815, 18.639], [8.445, 4.708, 16.998], [4.503, 7.942, 20.903], [10.084, 9.687, 22.716], [1.534, 0.82, 18.392], [0.658, 4.617, 16.667], [4.65, 6.086, 17.634], [3.479, 7.952, 17.123], [5.541, 3.237, 13.084], [2.486, 7.547, 15.143], [6.796, 4.22, 15.544], [1.588, 0.513, 9.23], [1.693, 5.303, 14.28], [0.677, 2.681, 18.589], [8.308, 9.879, 15.305], [3.298, 1.106, 14.149], [9.571, 2.658, 17.0], [6.106, 7.282, 16.847], [2.271, 2.869, 15.362], [3.716, 9.201, 11.116], [6.675, 8.172, 14.938], [7.825, 2.555, 14.07], [10.213, 3.566, 14.618]]}, "run_times": ["melt and quench of 2 cells with the learned potential PET-MAD, 64 runs (159 atoms): 2,047 to 5,089 s each on 4 vCPUs (AMD EPYC, Intel Xeon).", "r²SCAN relaxation, 128 runs (159 atoms): 94 to 1,174 s each on 16 vCPUs (AMD EPYC, Intel Xeon).", "HSE06 single point, 4 runs (159 atoms): 416 to 817 s each on 16 vCPUs (AMD EPYC, Intel Xeon)."]}